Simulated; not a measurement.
{"formula": "BaNb4O6", "space_group": "P4/mmm", "property": "dilute substitutional solute", "of": {"solute": "Co"}, "method": {"name": "r²SCAN supercell, relaxed in a fixed cell and corrected for its strain", "program": "dft", "known_error": "In pure non-magnetic metals, plain r²SCAN missed 22 measured heats of solution by 0.13 eV on average and up to 0.5, 32 changes of volume by 0.6 Å³ and up to 3.8, with transition metals' the worst, and 18 bindings with a vacancy by 0.07 eV and up to 0.2, and all three heats at saturation were 0.3 to 0.7 eV too high; no compound was checked."}, "notes": ["One atom of Co took the place of one of Nb or O or Ba in a supercell of 66 atoms that repeats every 9.4 Å, and the atoms were relaxed in the fixed cell. Each of six unlike sites was calculated.", "An element's sites are numbered in the order in which the structure lists them."], "caution": "Some of these results are doubtful; see the notes after them.", "structure": {"cell": {"a": 4.193, "c": 8.215}, "sites": [["Ba", "1a", 0, 0, 0], ["Nb", "2e", 0, 0.5, 0.5], ["Nb", "2h", 0.5, 0.5, 0.2536], ["O", "1b", 0, 0, 0.5], ["O", "1c", 0.5, 0.5, 0], ["O", "4i", 0, 0.5, 0.243]], "relaxed_in": "r²SCAN", "starting_structure": "a calculated one from the Materials Project"}, "values": {"replaces": "Nb", "site": ["Nb", "2e", 0, 0.5, 0.5], "heat_of_solution_from_its_element_eV": 1.84, "chemical_potential_of_the_replaced_atom_for_that_heat_from_its_element_eV": -0.21, "heat_of_solution_at_saturation_eV": 1.89, "change_of_volume_Å3_per_solute_atom": -6.0, "solute_moment_μB": 1.7}, "ground_state": {"method": "r²SCAN", "program": "dft", "energy_above_hull_meV_per_atom": 0, "magnetic_order": "none"}, "notes_on_the_results": {"notes": ["Those differ slightly, which adds to the error of any difference between the runs, and can by itself fail a check.", "Its heat of solution on Nb1 is 1.84 eV, counted from ferromagnetic fcc Co (space group Fm-3m, lower in r²SCAN than its usual form). That is for the growth of the host that favours the solute most, with a chemical potential, counted from the element at 0 K, of −0.21 eV for Nb, in equilibrium with solid Ba₃Nb₁₆O₂₃ from the Materials Project and solid Ba₄Nb₁₄O₂₃ from the Materials Project. The heat would be 2.23 eV on Nb2, 3.38 eV on O1, 3.75 eV on O3, 4.13 eV on Ba and 4.44 eV on O2, in the growth that favours each. So those differences needn't be site preferences. The Co prefers the site of Nb1 to that of O1 by 1.75 eV where the host is grown poorest in Nb or Ba, and the site of Nb1 to that of O1 by 1.33 eV where it is poorest in O. At saturation the heat on Nb1 is 1.89 eV, with chemical potentials, counted from the elements at 0 K, of −0.05 eV for Co and −0.21 eV for Nb, in equilibrium with solid Ba₃Nb₁₆O₂₃ from the Materials Project, solid NbCo from the Materials Project and solid Ba₄Nb₁₄O₂₃ from the Materials Project. The higher the heat at saturation, the less dissolves. r²SCAN puts the magnetic metal Co too low in energy beside many of its compounds, so a heat that is counted from it may be some tenths of an eV too high, above all where the solute loses its moment.", "With the Co on Nb1, relaxing moves the nearest atoms: 4 O by between 0.07 Å inwards and 0.04 Å outwards. The Co stays on the site, and as nearest neighbours has 4 O at 2.04 to 2.14 Å. By the cell's stress and the host's bulk modulus, each atom of Co would shrink the crystal by 6.0 Å³, or 46% of a mean atom's volume. For the fixed cell's strain, 0.02 eV has been taken off its energy there. The Co has a moment of 1.67 μB. A real solute's may fluctuate or be screened, which this calculation can't show, and its size and heat depend on it. The cell has a net moment of 1.68 μB, along the solute's.", "On Nb2 the Co would change the volume by −1.9 Å³, has a moment of 2.12 μB, and has 5 O at 2.18 Å. On O1 it would change the volume by +5.4 Å³, ends 1.08 Å off the site, has a moment of 0.98 μB, and has 4 O at 2.36 Å and 4 Nb at 2.42 Å. On O3 it would change the volume by +6.9 Å³, ends 1.15 Å off the site, has a moment of 0.47 μB, and has 3 O at 2.09 to 2.31 Å and 3 Nb at 2.27 to 2.40 Å. On Ba it would change the volume by −2.3 Å³, ends 1.12 Å off the site, has a moment of 1.86 μB, and has 3 O at 2.08 Å.", "No site between the atoms was calculated. Each cell was relaxed again after the Co had been pushed 0.3 Å off its place, so that no symmetry could hold it. That lowered the cell's energy by 2.74 eV for the lone Co on O1, 1.22 eV for the lone Co on O3, 1.35 eV for the lone Co on Ba and 0.43 eV for the lone Co on O2, and the results above are for those forms. A lower form may still have been missed. Zero-point motion and the entropy of vibrations are left out."]}, "run_times": {"this_property": ["Choice of a supercell: 3 s on 16 vCPUs (AMD EPYC).", "r²SCAN single point, 21 runs: from 27 s (11 atoms, 960 k-points) to 11 min (66 atoms, 160 k-points, spin-polarised) on 16 vCPUs (AMD EPYC), summing to 71 min.", "r²SCAN relaxation in a fixed cell, 34 runs (66 atoms, 3×3×3 k-mesh): from 29 s (5 steps) to 9.1 min (spin-polarised, 15 steps) on 16 vCPUs (AMD EPYC), summing to 78 min.", "r²SCAN single point (66 atoms, 3×3×3 k-mesh, spin-polarised): 3.1 min on 16 vCPUs (AMD EPYC).", "r²SCAN single point (66 atoms, 160 k-points, spin-polarised): 1.8 h on 32 vCPUs (Intel Xeon).", "r²SCAN relaxation in a fixed cell (66 atoms, 3×3×3 k-mesh, spin-polarised, 7 steps): 11 min on 16 vCPUs (AMD EPYC).", "r²SCAN single point, with its SCF unconverged (66 atoms, 160 k-points, spin-polarised): 60 min on 16 vCPUs (AMD EPYC).", "Together these used 118 vCPU-hours.", "Its runs, timed or not, include those on the perfect crystal, but not any shared ones behind its elements' energies and its competing phases."]}}